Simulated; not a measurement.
{"formula": "Fe4O3F5", "space_group": "P-1", "property": "electric field gradients and quadrupole couplings", "method": {"name": "r²SCAN+U (U = 2.5 eV on Fe)", "program": "dft", "known_error": "In our tests on 74 crystals, none a known magnet or with a U, 83 quadrupole couplings lay typically 10% from the measured ones, but small ones can be far off, and in four salts with nearly degenerate d orbitals Fe's Mössbauer splittings were mostly 1.6 to 3 times too large."}, "notes": ["The gradients are for atoms at rest. Vzz is the tensor's principal value of largest size. A coupling is the size of eQVzz/h, for the isotope's tabulated quadrupole moment Q (Stone, IAEA, INDC(NDS)-0833, 2021). A site's number counts its element's sites in the structure's order.", "The gradients are those of the magnetic state, whose order, uneven filling of the orbitals or slight distortion can give a site a gradient or an asymmetry that the structure's symmetry forbids. Where it makes a site's atoms differ, the largest is given. An NQR line leaves out the hyperfine field of that order, which would split it.", "The remaining notes are on the crystal's structure and ground state.", "In our tests on five chlorides and bromides, the gap in r²SCAN with a U was up to 1.5 eV too narrow. We have tested no fluoride, whose gap may be several eV too narrow.", "r²SCAN+U can choose the wrong magnetic order, or give one to a crystal that really has none."], "caution": "Some of these results are doubtful; see the notes after them.", "structure": {"cell": {"a": 4.663, "b": 7.683, "c": 7.839, "alpha": 105.33, "beta": 90.08, "gamma": 90.61}, "sites": [["Fe", "1a", 0, 0, 0], ["Fe", "1g", 0, 0.5, 0.5], ["Fe", "2i", 0.0471, 0.2611, 0.7398], ["Fe", "2i", 0.4415, 0.1334, 0.3604], ["Fe", "2i", 0.4811, 0.3663, 0.0997], ["O", "2i", 0.1956, 0.277, 0.5219], ["O", "2i", 0.2974, 0.4097, 0.8985], ["O", "2i", 0.2961, 0.154, 0.1411], ["F", "2i", 0.2028, 0.7723, 0.0524], ["F", "2i", 0.2128, 0.0269, 0.7541], ["F", "2i", 0.2155, 0.5343, 0.2722], ["F", "2i", 0.2991, 0.9001, 0.4011], ["F", "2i", 0.3051, 0.6628, 0.6714]], "relaxed_in": "r²SCAN+U (U = 2.5 eV on Fe)", "starting_structure": "a calculated one from the Materials Project"}, "values": {"sites": {"Fe1": {"Vzz_1e21_V_per_m2": 7.99, "asymmetry": 0.71}, "Fe2": {"Vzz_1e21_V_per_m2": 13.2, "asymmetry": 0.2}, "Fe3": {"Vzz_1e21_V_per_m2": 6.79, "asymmetry": 0.85}, "Fe4": {"Vzz_1e21_V_per_m2": 7.35, "asymmetry": 1.0}, "Fe5": {"Vzz_1e21_V_per_m2": -8.25, "asymmetry": 0.73}, "O1": {"Vzz_1e21_V_per_m2": -4.9, "asymmetry": 0.8, "Vzz_axis": "at 89° to its shortest bond (to Fe)", "isotope": "17O", "quadrupole_coupling_size_MHz": 3.03, "highest_NQR_line_MHz": 0.83}, "O2": {"Vzz_1e21_V_per_m2": -5.34, "asymmetry": 0.52, "Vzz_axis": "at 88° to its shortest bond (to Fe)", "isotope": "17O", "quadrupole_coupling_size_MHz": 3.3, "highest_NQR_line_MHz": 0.946}, "O3": {"Vzz_1e21_V_per_m2": -4.54, "asymmetry": 0.11, "Vzz_axis": "at 90° to its shortest bond (to Fe)", "isotope": "17O", "quadrupole_coupling_size_MHz": 2.81, "highest_NQR_line_MHz": 0.841}, "F1": {"Vzz_1e21_V_per_m2": -7.73, "asymmetry": 0.91}, "F2": {"Vzz_1e21_V_per_m2": 7.27, "asymmetry": 0.99}, "F3": {"Vzz_1e21_V_per_m2": -8.2, "asymmetry": 0.96}, "F4": {"Vzz_1e21_V_per_m2": -8.41, "asymmetry": 0.37}, "F5": {"Vzz_1e21_V_per_m2": -7.46, "asymmetry": 0.24}}}, "ground_state": {"method": "r²SCAN+U", "program": "dft", "energy_above_hull_meV_per_atom": 34, "magnetic_order": "ferrimagnetic"}, "notes_on_the_results": {"notes": ["By Löwdin's projections, O1's p orbital along the axis of Vzz holds 1.80 electrons, and the two across it 1.69 each on average; O2's p orbital along the axis of Vzz holds 1.80 electrons, and the two across it 1.68 each on average; O3's p orbital along the axis of Vzz holds 1.81 electrons, and the two across it 1.70 each on average. These counts move charge from anions to cations, so they compare only between sites with like neighbours, and to about 0.03 electron. In our tests an imbalance of under 0.2 electron followed the gradient poorly.", "Where the asymmetry is near 1, Vzz's sign and axis say little.", "The remaining notes are on the crystal's structure and ground state.", "The electrons with a U may settle in several states, and this is the lowest that a search found in this cell."]}, "run_times": {"this_property": ["r²SCAN+U single point with electric field gradients (24 atoms, 144 k-points, spin-polarised): 2.4 min on 16 vCPUs (Intel Xeon).", "r²SCAN+U single point (24 atoms, 144 k-points, spin-polarised): 2.5 min on 16 vCPUs (Intel Xeon).", "Together these used 79 vCPU-minutes."]}}